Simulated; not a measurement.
{"formula": "CoNi9Sb2", "space_group": "P4/mmm", "property": "plasma frequency and Fermi velocity", "method": {"name": "r²SCAN", "program": "The DFT code and BoltzTraP2 26.3.1", "known_error": "In our tests on 28 metals, its plasma frequencies missed the measured ones by 13% in the median and were mostly too high, most of all in the magnets Fe and FeSn, at 1.7 and 2.6 times the measured."}, "notes": ["BoltzTraP2 interpolated the bands from 889 irreducible k-points. The sums over the Fermi surface are at 300 K, without spin–orbit coupling. The plasma frequency is Drude's, unscreened. All electrons are taken to have one mean free path λ, which isn't calculated. Correlations that make electrons heavier are left out.", "These are the figures of the magnetic order that is given, and can change much with that order.", "The remaining notes are on the crystal's structure and ground state.", "r²SCAN puts the magnetic metals Cr, Fe and Co too low in energy beside many of their compounds, so one that has been made can seem unstable, most of all where that element is among its competing phases.", "r²SCAN can give a metal moments that are too large, or that the real one lacks, and can choose the wrong order."], "caution": "The crystal's structure or ground state is in some doubt; see the notes after the results.", "values": {"plasma_frequency_eV": 2.27, "rms_fermi_velocity_1e5_m_per_s": 1.57, "resistivity_times_mean_free_path_1e-16_ohm_m2": 21.1, "lowest_plasma_frequency_eV": 2.01, "highest_plasma_frequency_eV": 2.39, "resistivity_times_mean_free_path_along_best_axis_1e-16_ohm_m2": 19.6, "resistivity_times_mean_free_path_along_worst_axis_1e-16_ohm_m2": 24.6, "spin_polarisation_of_current_percent": 22}, "structure": {"cell": {"a": 3.648, "c": 10.787}, "sites": [["Co", "1a", 0, 0, 0], ["Ni", "1c", 0.5, 0.5, 0], ["Ni", "2e", 0, 0.5, 0.5], ["Ni", "2h", 0.5, 0.5, 0.3309], ["Ni", "4i", 0, 0.5, 0.1531], ["Sb", "2g", 0, 0, 0.3241]], "relaxed_in": "r²SCAN", "starting_structure": "a calculated one from the Alexandria database"}, "ground_state": {"method": "r²SCAN", "program": "dft", "energy_above_hull_meV_per_atom": 52, "magnetic_order": "ferromagnetic", "kind_of_order_is_decided_in_this_method": false}, "notes_on_the_results": {"notes": ["The plasma frequency is 2.39 eV in the ab plane and 2.01 along c, with a root mean square of 2.27.", "The resistivity times λ is 19.6 × 10⁻¹⁶ Ω m² in the ab plane and 24.6 along c, with a harmonic mean of 21.1.", "The mean plasma frequency is 1.78 eV for the majority spin and 1.41 eV for the minority spin, which add in squares. In these sums the two spins have 0.12 and 0.83 states per eV and atom, with root-mean-square velocities of 3.41 and 1.05 × 10⁵ m/s. With one relaxation time, the current's spin polarisation is 22%, in favour of the majority spin.", "The remaining notes are on the crystal's structure and ground state.", "The magnetic order is undecided, since the lowest states are too close to rank with confidence."]}, "run_times": {"this_property": ["r²SCAN single point with band energies, 9 runs (12 atoms, 784 k-points, spin-polarised): from 16 s (bands at 60 k-points) to 50 s (bands at 320 k-points) on 16 vCPUs (AMD EPYC), summing to 5.4 min.", "BoltzTraP2, band interpolation and Boltzmann transport, 4 runs (12 atoms): from 8 s (19 bands, 60 irreducible k-points) to 19 s (20 bands, 889 irreducible k-points) on 4 vCPUs (AMD EPYC), summing to 48 s.", "Together these used 89 vCPU-minutes."]}}